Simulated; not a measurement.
{"formula": "YHg3", "space_group": "P6_3/mmc", "property": "phonon-limited electrical resistivity", "method": {"name": "Harmonic phonons and their coupling to the electrons by linear response in PBEsol, with spin–orbit coupling, and then the Boltzmann equation, whose result our own script scales to the converged plasma energy", "program": "dft", "known_error": "In our tests on 16 heavy metals it gave 0.6 to 1.3 times the measured resistivities, and typically 0.85 times."}, "notes": ["The mesh of phonons stands for a supercell 13 Å wide. The electrons' smearing of 0.4 eV, with which the phonons were calculated, can hide a weak charge-density wave. For the sums over the Fermi surface, the phonons and their coupling were interpolated onto a much denser mesh.", "The resistivity that is given without an axis is the inverse of the conductivity's mean over directions, the mean free path is a mean too, and the plasma energy a root mean square.", "In our tests on 19 superconductors, which were without spin–orbit coupling, λ in PBEsol missed the value inferred from experiment by a factor of 1.4 on average.", "It's in PBEsol since we don't run r²SCAN's linear response with spin–orbit coupling."], "caution": "Some of these results are doubtful; see the notes after them.", "values": {"resistivity_300K_microohm_cm": 33, "resistivity_by_axis_300K_microohm_cm": {"a": 32, "c": 34}, "resistivity_rise_300K_percent_per_K": 0.34, "resistivity_77K_microohm_cm": 7.5, "resistivity_of_8nm_wire_along_best_of_three_axes_300K_microohm_cm": 47, "current_weighted_mean_free_path_300K_nm": 4.7, "drude_lifetime_300K_fs": 6.4, "electronic_thermal_conductivity_by_wiedemann_franz_300K_W_per_m_K": 22, "plasma_energy_eV": 4.8, "plasma_energy_by_axis_eV": {"a": 4.9, "c": 4.7}, "root_mean_square_fermi_speed_1e6_m_per_s": 0.63, "states_of_both_spins_at_fermi_level_per_eV_per_atom": 0.5, "electron_phonon_coupling_lambda": 0.62, "transport_electron_phonon_coupling": 0.63, "phonon_energy_below_which_half_of_the_transport_coupling_lies_meV": 6.4, "phonon_energy_below_which_half_of_the_resistivity_at_77K_lies_meV": 6.0}, "structure": {"cell": {"a": 6.611, "c": 4.941}, "sites": [["Y", "2c", "1/3", "2/3", 0.25], ["Hg", "6h", 0.8347, 0.6694, 0.25]], "relaxed_in": "r²SCAN", "starting_structure": "a measured one from the Crystallography Open Database"}, "ground_state": {"method": "r²SCAN", "program": "dft", "energy_above_hull_meV_per_atom": 0, "magnetic_order": "none"}, "notes_on_the_results": {"notes": ["The values aren't for the structure given, but for the one to which it relaxes again in PBEsol without spin–orbit coupling, where its volume is 3.7% smaller.", "In μΩ cm, the resistivity is 1207 times the transport coupling, λ_tr, over the square of the plasma energy in eV, times 0.99 for how fully 300 K excites the phonons, and times 1.01 for the rest: the current favours the states that scatter least, and the bands change within kT of the Fermi level. The rise with temperature and the value at 77 K are by Ziman's formula, which at 77 K lay 10 to 80% above the full Boltzmann equation in our tests.", "The wire is a square one along a, the best of three directions at right angles, whose walls scatter every electron diffusely. Wires in other directions may differ: in our two tests on cubic metals, they gave up to 7% more in NiAl, and about twice as much in ReO₃.", "The mean free path isn't scaled to the converged plasma energy, and its convergence with the mesh for the Fermi surface wasn't checked. With an eighth of the points on the mesh for the Fermi surface, the resistivity comes out within 1%, and the wire's differs by under 1%. The full mesh's density of states is within 3% of the converged one. The phonons' own mesh wasn't refined. At q = (0, 0, 0.5) and q = (0.5, 0, 0.5) in the reciprocal axes of the cell that is given, where a distortion would double the primitive cell, the phonons are merely interpolated, so an instability there could be missed."]}, "run_times": {"this_property": ["PBEsol single point, 2 runs (8 atoms): 4 s (80 k-points) and 8 s (640 k-points) on 4 vCPUs (Intel Xeon 6975P-C).", "PBEsol relaxation, 2 runs (8 atoms): 14 s (640 k-points, 4 steps) and 36 s (288 k-points, 6 steps) on 4 vCPUs (Intel Xeon).", "PBEsol+SOC DFPT electron–phonon coupling with its ground state, Boltzmann resistivity and Eliashberg equations (8 atoms, 324 k-points, 12-point q-mesh, 6,144-point fine k- and q-mesh): 37 min on 60 vCPUs (Intel Xeon).", "Together these used 37 vCPU-hours."]}}